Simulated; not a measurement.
{"series": "A molecule parts over two of the surface's atoms (the proton's relay: none; the surface: fluorinated bixbyite In₂O₃(111), with 10.1 F per nm²; the site: 2; the cation's halogens: F₃; the atoms to which its halves are drawn: In and O)", "what_changes": "the etchant", "about": "These values are gathered from the members' own records, and the series may have further members that aren't given here. A pair of members is compared in the methods that have both. The methods disagree on it if two put it in opposite orders, each by more than any stated margin, and it's otherwise too close to tell if one is within that margin. Signs are counted likewise. A percentage is null where the mean size is within the margin. Agreement between methods doesn't show that they're right.", "quantities": [{"quantity": "the adsorption energy, in eV", "methods_and_checks": ["Plane-wave PAW DFT on slabs in VASP 6.6.1, with no zero-point terms. A learned potential proposed the structures, r²SCAN+rVV10 converged them, and any other method is a single point on those. This sort of step hasn't been checked against measurements. Where 17 saddles from the same search were set against experiments, mostly for small molecules on silicon and metals, r²SCAN+rVV10's energy from the gas was off by 0.38 eV on average (70% of their mean size), and too low in 16. These checks, and any counts of repeated searches, are from calculations in our DFT code, another code. The quickest 26 of 28 steps that were searched afresh in both codes had the same sort of outcome, though in one a search found only a part of the path. Their r²SCAN+rVV10 barriers and other energies differed by a mean 0.018 eV (under 2%), and by at most 0.05 eV but for two reaction energies (0.13 and 0.28 eV), whose searches probably found different products. The other 2 weren't compared. RPBE has no dispersion term, so can put a state that dispersion binds, as it does a large adsorbed molecule, far too high. The methods' agreement is therefore also counted without it."], "members": [{"member": "HCl", "note": "Its own record lists a doubt.", "HSE06-D3(BJ)": -0.19, "rev-vdW-DF2": -0.27, "RPBE": 0.12}, {"member": "HF", "note": "Its own record lists a doubt. Its path also pulls a cation from its site.", "r²SCAN+rVV10": -0.99, "HSE06-D3(BJ)": -0.78, "rev-vdW-DF2": -0.82, "RPBE": -0.38}]}]}